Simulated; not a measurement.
{"formula": "PbBPO5", "space_group": "P3_121", "property": "refractive index and optical absorption", "method": {"name": "r²SCAN by independent particles, moved to HSE06's gap, without excitons, local fields, phonons or spin–orbit coupling", "program": "dft", "known_error": "In our tests on 54 crystals with direct gaps over 1.2 eV, it missed the refractive index measured below the gap by 3% on average, while Abbe numbers were about a quarter too high, and absorption near the edge was often only half the measured."}, "notes": ["If p, d or f levels of Pb form a band edge, spin–orbit coupling mixes them, which can brighten a weak or forbidden transition, though not one that parity forbids.", "The onsets share the error of HSE06's gap. In our tests on 56 compounds of Tl, Pb or Bi, HSE06 without spin–orbit coupling missed the measured gap by 0.5 eV on average, and was usually too wide.", "The remaining notes are on the crystal's structure and ground state.", "The gap in r²SCAN is typically 20 to 30% too narrow, by our tests.", "With spin–orbit coupling a gap in r²SCAN is usually too narrow, so it needn't be nearer the real one than the gap without."], "caution": "Some of these results are doubtful; see the notes after them.", "structure": {"cell": {"a": 6.929, "c": 6.875}, "sites": [["Pb", "3a", 0.3897, 0, "1/3"], ["B", "3a", 0.902, 0, "1/3"], ["P", "3b", 0.4009, 0, "5/6"], ["O", "3b", 0.9564, 0, "5/6"], ["O", "6c", 0.1381, 0.5824, 0.3102], ["O", "6c", 0.1473, 0.3328, 0.0396]], "relaxed_in": "r²SCAN", "starting_structure": "a calculated one from the Materials Project"}, "values": {"refractive_index_at_long_wavelengths": 1.83, "electronic_permittivity": 3.36, "refractive_index_at_589_nm": 1.86, "refractive_index_at_589_nm_by_polarisation": {"across c": 1.85, "along c": 1.88}, "birefringence_at_long_wavelengths": 0.028, "birefringence_at_589_nm": 0.03, "abbe_number": 47, "onset_of_direct_absorption_at_1_per_μm_eV": 6.19, "onset_above_band_gap_eV": 0.13, "onset_of_direct_absorption_at_10_per_μm_eV": 6.45, "direct_absorption_at_589_nm_per_μm": 0, "efficiency_of_an_ideal_solar_cell_0.5_μm_thick_by_direct_absorption_percent": 0.0}, "ground_state": {"method": "r²SCAN", "program": "dft", "energy_above_hull_meV_per_atom": 0, "magnetic_order": "none"}, "notes_on_the_results": {"notes": ["Every transition is moved up by 0.94 eV, which makes the least direct gap 6.16 eV, as in HSE06. The band gap in HSE06 is 6.06 eV, and without phonons nothing is absorbed between the two.", "The transition across r²SCAN's least direct gap, at L, is weak: its Kane energy 2|p|²/m is 0.06 eV, as a mean over polarisations (0.00 across c and 0.17 along c). The first transition at that point whose mean Kane energy is 1 eV or more lies 0.07 eV higher.", "The polarisations' onsets lie close together: their spread, from where one reaches 1 per μm to where all do, is 0.04 eV.", "Up to 13 eV, the mean ε₂, smoothed, has a peak of 5.9 at 8.4 eV.", "Spin–orbit coupling, which is left out, narrows the least direct gap by 0.61 eV, and may move the onsets by as much."]}, "run_times": {"this_property": ["HSE06 single point with band energies (24 atoms, 18 k-points, bands at 3 k-points): 28 s on 16 vCPUs (AMD EPYC).", "r²SCAN single point with independent-particle optics, 2 runs (24 atoms, 4×4×4 k-mesh): 31 s (1 k-point for the optics, 43 empty bands) and 17 min (65 empty bands) on 4 vCPUs (AMD EPYC).", "Together these used 76 vCPU-minutes."]}}